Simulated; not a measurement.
{"film": "amorphous In–Ga–Zn oxide (In:Ga:Zn = 3:1:1)", "defect": "two H in an oxygen vacancy", "series": "Pairs of H in oxygen vacancies in amorphous In–Ga–Zn oxide (In:Ga:Zn = 3:1:1), from site to site", "method": "Plane-wave PAW DFT in our DFT code, at the one k-point (¼, ¼, ¼) and at the film's own fixed lattice. r²SCAN found the structures, with the middle of a smooth cutoff at 330 eV in the searches and then at 540 eV. HSE06, DD-PBE0 and HISS are single points at those structures, at 510 eV. DD-PBE0 has 1/ε∞ = 0.26 of exact exchange, by the film's calculated ε∞, and HISS is a double range-separated hybrid. An even number of electrons was relaxed without spin, and then tested for a lower magnetic state in r²SCAN, but in the hybrids only at saddles with a narrow gap. \"HSE06, relaxed\" is no single point, but has each structure converged again in HSE06. At each charge DFT relaxed starting structures about the site, and for a full shell that stayed there a learned potential proposed more. The lowest form at the site was taken, which needn't be the lowest in the cell. Where hops were searched, it then settled, step by step, into any lower minimum that it reaches with its electrons kept, either over less than 0.2 eV or, if that minimum is no hop away, by a way no higher than its lowest hop. Values are for the settled form unless they say otherwise. At charge 0 only forms with both H on metals were searched, and others may lie lower. At +2, which was searched less widely, the pair is H₂, or one H on metal with a hydroxyl near it. A formation energy has the Fermi level at the conduction edge, counts O from ½O₂ and H from ½H₂ at rest, and has Kumagai and Oba's correction for a charge's images. A level (q/q′) is the Fermi level at which those charges tie. Levels are counted from the same method's conduction edge in the perfect cell, with its atoms at rest, so a negative one is in the gap and a positive one in the band. That edge is at Γ, from a 2×2×2 mesh. Electrons that spread over more than a quarter of the atoms are the band's, and give no value. Atoms' shares and charges, lengths and harmonic wavenumbers are r²SCAN's. A free energy adds the ideal gas and three modes for each atom that comes or goes, and no other change in the film's vibrations or edges. To see whether the glass itself had relaxed, each full shell's form was undone, with any missing O put back in the best of up to 25 holes. A form one hop away wasn't, and may include such a gain. It's the end of one of the lowest few hops, and others may end lower. In, Ga and Zn count as bonded to O within 2.65, 2.35 and 2.5 Å, and to H within 2.45, 2.2 and 2.25. A bond to O is broken or made if it passes that by 0.15 Å on both sides. Coordinates are in Å from the O, the vacant site, the H or the middle of two H.", "film's_making": "The film is modelled by 8 cubic, periodic and stoichiometric cells of 168 atoms, with no surface and no hydrogen of their own. A learned potential cooled each from a melt, at 10 K/ps from 1,900 to 700 K, at no pressure. r²SCAN relaxed the cells to zero pressure, though a cube keeps a shear stress of about 1 GPa, and aged them: it put a vacancy (neutral, and +2) or a proton at each O, or a hydride beside each metal atom, relaxed, undid that and relaxed again, and kept any form that was over 0.04 eV lower with no O–O or metal–metal bond. A wider search can still find lower ones. A sputtered or ALD film isn't made so, and its structure may differ.", "known_errors": "At 34 sites r²SCAN's search was repeated with twice the effort and another seed. Of their 60 forms, 49 kept their energy within 0.05 eV. Seven came out lower, by up to 0.4 eV (about 30% of r²SCAN's gap), and four higher, by up to 0.75. Forms in five compositions were relaxed again in cells eight times as large, in r²SCAN at the lower cutoff and with no new search. Some bare vacancies then gave their electrons to the band, and fell by 0.4 to 1.5 eV (30% of r²SCAN's gap or more), so the small cell can hold forms that a film wouldn't. They were all three neutral ones whose filled level lay within 0.3 eV of the conduction edge, three of 13 from there to 0.7, and seven of nine at +1 within 0.6, but none of 13 deeper forms. With electrons kept at the defect, 39 levels moved by 0.05 eV (root mean square; 4% of that gap), and 81 formation energies by 0.06, but 20 others, in which more than five atoms move over 0.5 Å, by 0.18 (15%). At the same structures, 16 r²SCAN levels differed in VASP by 0.04 eV, and 40 formation energies by 0.07 (root mean squares; 3 and 5% of the gap). From each method's conduction edge, 29 levels lay on average 0.57 eV higher in r²SCAN than in the RPA with G₀W₀'s edge, and 0.40 higher in HSE06 (19 and 14% of G₀W₀'s gap). DD-PBE0's and HISS's differed from the RPA's by 2 and 5% of it (root mean squares), though their gaps are 17% wider.", "lab_check": "We found no measured thermodynamic level or formation energy of this defect in an amorphous film, so those and their trends with composition are unchecked. HSE06's gap of amorphous InGaZnO₄ is 21% under measured ones, and DD-PBE0's and HISS's are 8 to 9% over.", "cell": {"atoms": "In42 Ga14 Zn14 O98", "side_Å": 13.04, "film's_density_g/cm³": 6.27}, "site": "cell 6, site 84 (In4), an O that was chosen at random, apart from its cell's others", "that_O_in_the_perfect_film": {"its_metals_(and_how_many_O_each_has)": "In at 2.10 Å (5 O), In at 2.18 Å (6 O), In at 2.23 Å (5 O), In at 2.40 Å (6 O)", "Bader_charge_e": -1.29, "electron's_potential_energy_over_the_mean_at_O_eV": -0.18, "atoms_within_3.5_Å_xyz": "O 0.00 0.00 0.00; In -0.09 -0.99 1.85; In -1.66 1.29 -0.59; In 1.64 1.21 -0.89; In -0.14 -1.58 -1.79; O -1.33 0.15 -2.36; O 0.05 2.48 -1.47; O 1.42 -0.07 -2.54; O 1.37 -2.54 -0.71; O -1.82 0.29 2.53; O 1.99 -0.88 2.38; O -1.80 -2.21 1.63; O 2.83 1.70 0.65; O -1.54 2.96 0.83"}, "cell's_gap_eV": {"r²SCAN": 1.22, "HSE06": 2.29, "DD-PBE0": 3.08, "HISS": 3.23, "HSE06, relaxed": 2.36}, "calculated_static_permittivity_in_the_correction": 13.9, "charges": [{"charge": "+2", "starting_structures": "31, of which 2 went to another place or bonding", "hydrogen_is": "one H on metal and a hydroxyl", "hydrogen": [{"nearest_O_Å": 2.739, "its_metals": "In at 1.84 Å (5 O)", "other_H_Å": 2.053, "Bader_charge_e": -0.46}, {"nearest_O_Å": 0.969, "next_O_Å": 2.46, "between_those_O_Å": 2.7, "nearest_O's_metals": "Ga at 2.16 Å (5 O), In at 2.20 Å (6 O), In at 2.20 Å (6 O)", "other_H_Å": 2.053, "Bader_charge_e": 0.6}], "from_the_chosen_site_Å": 1.36, "film's_change": {"furthest_move": "In by 1.81 Å", "move_over_0.5_Å": "1 In and 3 O", "bonds_broken": "4 In–O and 1 Ga–O", "bonds_made": "6 In–O, 1 Ga–O and 1 Zn–O"}, "H's_wavenumbers_cm⁻¹": [3686, 1400, 887, 755, 607, 575], "formation_energy_eV": {"r²SCAN": 2.19, "HSE06": 2.32, "DD-PBE0": 3.0, "HISS": 3.28, "HSE06, relaxed": 2.41}, "of_which_the_images'_correction_in_r²SCAN_eV": 0.28, "to_add_for_a_free_energy_eV": {"for its O, against 0.2 bar of O₂": {"100 °C": -0.38}, "for its H, against 0.05 bar of H₂": {"100 °C": 0.72}, "note": "Those two gases can't be in equilibrium together. In H₂, water sets a far lower potential for O, which wasn't calculated."}}, {"charge": "+1", "starting_structures": "2, of which 2 gave electrons to the conduction band", "no_form": "r²SCAN found none here, and the hybrids weren't tried."}, {"charge": "0", "starting_structures": "39", "hydrogen_is": "two H on metals", "hydrogen": [{"nearest_O_Å": 2.707, "its_metals": "In at 1.94 Å (5 O), In at 1.99 Å (5 O)", "other_H_Å": 2.733, "Bader_charge_e": -0.5}, {"nearest_O_Å": 2.495, "its_metals": "Zn at 1.75 Å (3 O), In at 1.83 Å (4 O)", "other_H_Å": 2.733, "Bader_charge_e": -0.42}], "from_the_chosen_site_Å": 1.0, "film's_change": {"furthest_move": "O by 0.88 Å", "move_over_0.5_Å": "3 O", "bonds_broken": "1 Zn–O", "bonds_made": "1 In–O"}, "atoms_within_3.5_Å_xyz": "H -1.28 0.34 0.33; H 1.28 -0.34 -0.33; In 0.91 1.34 -0.94; In -0.96 -1.04 1.66; O -0.32 -2.25 -0.18; O 1.05 -0.61 2.31; In -1.19 -1.45 -1.88; O 0.36 0.11 -2.65; O 1.99 2.10 0.64; Zn 2.40 -1.58 -0.86; O -0.80 2.58 -1.31; In -2.64 1.54 -0.50; O -2.27 0.37 -2.23", "H's_wavenumbers_cm⁻¹": [1542, 1340, 945, 793, 729, 616], "formation_energy_eV": {"r²SCAN": 4.4, "HSE06": 4.23, "DD-PBE0": 4.24, "HISS": 4.5}, "to_add_for_a_free_energy_eV": {"for its O, against 0.2 bar of O₂": {"100 °C": -0.38}, "for its H, against 0.05 bar of H₂": {"100 °C": 0.6}, "note": "Those two gases can't be in equilibrium together. In H₂, water sets a far lower potential for O, which wasn't calculated."}}], "level_(+2/0)_from_the_conduction_edge_eV": {"r²SCAN": 1.11, "HSE06": 0.96, "DD-PBE0": 0.62, "HISS": 0.61}, "stable_charge_at_the_conduction_edge,_before_any_hop": {"r²SCAN": "+2", "HSE06": "+2", "DD-PBE0": "+2", "HISS": "+2"}, "those_methods_agree_on_it": true, "formation_energy_of_this_site's_vacancy_with_no_H,_before_any_settling_elsewhere,_by_charge_eV": {"+2": {"r²SCAN": 3.08, "HSE06": 3.23, "DD-PBE0": 3.94, "HISS": 4.36, "HSE06, relaxed": 3.31}, "0": {"r²SCAN": 3.95, "HSE06": 3.7, "DD-PBE0": 3.74, "HISS": 4.18, "HSE06, relaxed": 3.68}}, "energy_of_filling_it_from_H₂,_for_each_H,_with_electrons_at_the_conduction_edge_eV": {"from charge 0 to 0": {"r²SCAN": 0.23, "HSE06": 0.27, "DD-PBE0": 0.25, "HISS": 0.16}, "from charge +2 to 0": {"r²SCAN": 0.66, "HSE06": 0.5, "DD-PBE0": 0.15, "HISS": 0.07}}, "notes": ["At charge 0, relaxing in HSE06 led to another structure, with a move of 0.5 Å, so that has no value."], "note_on_the_runs": "A run of rough relaxations has up to four, with the time of all and the steps of the longest.", "run_times": ["rough r²SCAN relaxations of a search, in our DFT code, 30 runs (168 to 169 atoms): 49 to 811 s each on 8 vCPUs (AMD EPYC, Intel Xeon).", "relaxations with a learned potential, and not DFT, 2 runs (169 atoms): 6 to 8 s each on one shared H100.", "r²SCAN relaxation and single point, in our DFT code, 5 runs (168 to 169 atoms): 227 to 302 s each on 8 vCPUs (AMD EPYC).", "single points in HSE06, DD-PBE0, HISS, with the search for lower states, in our DFT code, 3 runs (168 to 169 atoms): 42 to 56 s each on one H200.", "HSE06 relaxation and single point, in our DFT code, 3 runs (168 to 169 atoms): 25 to 32 s each on one H200.", "r²SCAN force constants by finite differences, in our DFT code, 3 runs (168 to 169 atoms): 233 to 679 s each on 8 vCPUs (AMD EPYC).", "the molecule O₂ in each method, in our DFT code (2 atoms): 46 s on one H200.", "the molecule H₂ in each method, in our DFT code (2 atoms): 46 s on one H200.", "single points in r²SCAN, HSE06, DD-PBE0, HISS, with the search for lower states, in our DFT code (168 atoms): 120 s on one H200.", "single points in HSE06, with the search for lower states, in our DFT code (168 atoms): 41 s on one H200."]}